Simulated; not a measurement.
{"formula": "Ca3Mn2WO9", "space_group": "P2_1/c", "property": "Bader charges", "method": {"name": "r²SCAN+U (U = 1.7 eV on Mn and 3 eV on W), with Bader's analysis of the density", "program": "our DFT code", "known_error": "In our tests on over 100 crystals, our DFT code's and VASP's mean charges of an element differed by 0.01 e in the median, and by about 0.3 e at most, in perchlorates, where our DFT code's match a calculation with all the electrons."}, "notes": ["A Bader charge is not an oxidation state: in a salt it's usually smaller, and in an alloy it also counts how the atoms share the space.", "Our own script averages the atoms' charges, and gives any maximum of the density on a bond between two like atoms of a non-metal or metalloid to those atoms.", "The values leave out spin–orbit coupling.", "The remaining notes are on the crystal's structure and ground state.", "In our tests on oxides, the gap in r²SCAN with a U missed measured ones by 0.5 eV on average, and was about as often too wide as too narrow.", "r²SCAN+U can choose the wrong magnetic order, or give one to a crystal that really has none."], "caution": "The crystal's structure or ground state is in some doubt; see the notes after the results.", "values": {"mean_charges_e": {"Ca": 1.61, "Mn": 1.83, "W": 3.18, "O": -1.3}, "mean_basin_volumes_Å3": {"Ca": 11.3, "Mn": 7.8, "W": 8.4, "O": 12.7}}, "structure": {"cell": {"a": 7.777, "b": 5.503, "c": 17.785, "beta": 115.52}, "sites": [["Ca", "4e", 0.0777, 0.0371, 0.8354], ["Ca", "4e", 0.2345, 0.5545, 0.0029], ["Ca", "4e", 0.3893, 0.06, 0.1543], ["Mn", "2a", 0, 0, 0], ["Mn", "2b", 0.5, 0, 0], ["Mn", "4e", 0.1654, 0.5108, 0.1666], ["W", "4e", 0.3356, 0.0085, 0.3323], ["O", "4e", 0.1111, 0.1936, 0.5739], ["O", "4e", 0.1304, 0.0288, 0.3627], ["O", "4e", 0.1312, 0.6988, 0.5973], ["O", "4e", 0.1907, 0.2106, 0.2367], ["O", "4e", 0.2128, 0.7206, 0.2651], ["O", "4e", 0.2351, 0.5228, 0.4765], ["O", "4e", 0.4445, 0.2048, 0.8951], ["O", "4e", 0.4655, 0.0219, 0.7025], ["O", "4e", 0.4786, 0.6864, 0.9268]], "relaxed_in": "r²SCAN+U (U = 1.7 eV on Mn and 3 eV on W)", "starting_structure": "a calculated one from the Materials Project"}, "ground_state": {"method": "r²SCAN+U", "program": "our DFT code", "energy_above_hull_meV_per_atom": 21, "magnetic_order": "ferromagnetic", "kind_of_order_is_decided_in_this_method": false}, "notes_on_the_results": {"notes": ["The remaining notes are on the crystal's structure and ground state.", "The magnetic order is undecided, since the lowest states are too close to rank with confidence."]}, "run_times": {"this_property": ["Our DFT code, r²SCAN+U single point with Bader charges (60 atoms, 144 k-points, spin-polarised): 12 min on 16 vCPUs (Intel Xeon)."]}}